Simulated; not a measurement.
{"formula": "Li6ZnF8", "space_group": "Fm-3m", "property": "relaxed structure and formation energy", "method": {"name": "r²SCAN", "program": "dft", "known_error": "On oxides and halides in our tests, it missed measured formation enthalpies by 0.07 eV per atom and volumes by 1% on average. Its competing phases and elements may have used any of our builds. Put on one zero, their energies agreed within 0.13 meV per atom in nine of ten, but about one magnetic run in fifty ended in another state."}, "notes": ["A learned potential took the relaxation's first steps, and DFT finished it. No distortion of lower symmetry was looked for, except any that an order of spins or orbitals brings, so the crystal may be unstable against one.", "The hull is built from a list of measured and predicted phases of these elements, in the same method. Most of those were relaxed by a learned potential and then loosely by DFT, which in a few left the potential's cell as it was.", "A label such as F1 counts that element's sites, in the structure's order.", "The formation energy is relative to bcc Li, hcp Zn and F₂ molecules.", "Our list of phases has no other structure of this formula, so none was compared.", "The gap of a halide in r²SCAN is typically 25 to 35% too narrow, by our tests."], "values": {"formation_energy_eV_per_atom": -3.015, "energy_above_hull_meV_per_atom": 40, "cohesive_energy_eV_per_atom": 4.21, "band_gap_eV": 6.95, "gap_is_direct": true, "least_direct_gap_eV": 6.95, "density_g_per_cm3": 3.17, "volume_Å3_per_atom": 9.05, "magnetic_order": "none", "dimensions_of_bonding": 3, "is_polar": false, "nearest_neighbours_Å": {"Zn–F": 1.99, "Li–F": 2.04}, "neighbours": {"Li": "6 F at 2.04 Å [LiF₆ octahedron]", "Zn": "6 F at 1.99 Å [ZnF₆ octahedron]", "F1": "6 Li at 2.04 Å", "F2": "1 Zn at 1.99 Å and 4 Li at 2.04 Å"}, "shortest_distances_of_other_pairs_Å": {"Li–Li": 2.88, "Li–Zn": 2.88}, "lowest_mixture_of_other_formulas": [{"formula": "LiF", "space_group": "Fm-3m", "share_of_atoms": 0.8, "formation_energy_eV_per_atom": -3.171, "structure_is_from": "the Materials Project"}, {"formula": "ZnF2", "space_group": "P4_2/mnm", "share_of_atoms": 0.2, "formation_energy_eV_per_atom": -2.591, "structure_is_from": "the Materials Project"}], "energy_above_that_mixture_meV_per_atom": 40}, "structure": {"cell": {"a": 8.158}, "sites": [["Li", "24d", 0, 0.25, 0.25], ["Zn", "4a", 0, 0, 0], ["F", "8c", 0.25, 0.25, 0.25], ["F", "24e", 0.2436, 0, 0]], "relaxed_in": "r²SCAN", "before_relaxation": {"source": "a calculated one from the Alexandria database", "space_group": "Fm-3m", "cell": {"a": 8.333}, "sites": [["Li", "24d", 0, 0.25, 0.25], ["Zn", "4a", 0, 0, 0], ["F", "8c", 0.25, 0.25, 0.25], ["F", "24e", 0.243, 0, 0]]}}, "notes_on_the_results": {"notes": ["Through its 6 F, Li shares edges with 8 Li and 2 Zn, and corners with 6 Li (Li–F–Li 177 to 180°). Through its 6 F, Zn shares edges with 12 Li.", "The relaxed crystal is itself among the listed phases, one from Alexandria.", "No moments survive from a start with parallel spins.", "The band gap is direct, at Γ."]}, "run_times": {"relaxation_and_ground_state": ["The learned potential PET-MAD, first guess at the structure, which DFT may not use (15 atoms): 13 s on 4 vCPUs (Intel Xeon).", "r²SCAN single point, 2 runs (15 atoms): 5 s (7×7×7 k-mesh) and 12 s (4×4×4 k-mesh, spin-polarised) on 4 vCPUs (Intel Xeon).", "r²SCAN relaxation (15 atoms, 4×4×4 k-mesh, 5 steps): 17 s on 4 vCPUs (Intel Xeon).", "r²SCAN single point with band energies, 2 runs (15 atoms, 4×4×4 k-mesh): 5 s (bands at 2 k-points) and 6 s (bands at 32 k-points) on 4 vCPUs (Intel Xeon).", "Together these used 3.9 vCPU-minutes."]}}